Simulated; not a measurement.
{"formula": "Rb3(O2)F2", "space_group": "Immm", "property": "effective masses", "method": {"name": "r²SCAN without spin–orbit coupling or phonons, as the bare bands' conductivity masses, averaged over each edge's carriers at 300 K", "program": "The DFT code and BoltzTraP2 26.3.1"}, "notes": ["A carrier's mass is the harmonic mean over directions.", "The distance to the next band is the least at one k-point, among the states within 0.1 eV of the edge.", "A density-of-states mass is that of one band with both spins which would hold as many carriers.", "The moments are held in their order, which a real crystal may have lost at 300 K. Another order, even of nearly the same energy, can halve or double a heavy mass.", "Values are capped at 50 mₑ. A heavier mass is only rough, and the interpolation's noise can make it far too light.", "Coordinates of k are in the reciprocal axes of the conventional cell.", "The remaining notes are on the crystal's structure and ground state.", "Where the moments lie on non-metals, the gap in r²SCAN can be far narrower than a hybrid functional's.", "r²SCAN can choose the wrong magnetic order, or give one to a crystal that really has none."], "caution": "Some of these results are doubtful; see the notes after them.", "values": {"electron_mass_mₑ": "over 50", "electron_masses_by_direction_mₑ": {"along a": 43, "along c": "over 50", "along b": "over 50"}, "electron_density_of_states_mass_mₑ": 17, "effective_density_of_conduction_states_at_300_K_per_cm3": 1.7e+21, "conduction_bottom_at": "near k = (0.3, 0.02, 1)", "distance_to_the_next_conduction_band_of_its_spin_eV": 2.79, "distance_to_the_conduction_bottom_of_the_other_spin_eV": 2.77, "hole_mass_mₑ": 8.4, "hole_masses_by_direction_mₑ": {"along b": 2.9, "along c": "over 50", "along a": "over 50"}, "hole_density_of_states_mass_mₑ": 12, "effective_density_of_valence_states_at_300_K_per_cm3": 1.1e+21, "valence_top_at": "zone-boundary point k = (0, 0.5, 0.5)", "distance_to_the_next_valence_band_of_its_spin_eV": 2.74, "distance_to_the_valence_top_of_the_other_spin_eV": 0.46}, "structure": {"cell": {"a": 4.231, "b": 5.624, "c": 12.799}, "sites": [["Rb", "2a", 0, 0, 0], ["Rb", "4i", 0, 0, 0.3037], ["O", "4j", 0.5, 0, 0.4481], ["F", "4j", 0.5, 0, 0.1628]], "relaxed_in": "r²SCAN", "starting_structure": "a calculated one from the Alexandria database"}, "ground_state": {"method": "r²SCAN", "program": "dft", "energy_above_hull_meV_per_atom": 23, "magnetic_order": "ferromagnetic", "kind_of_order_is_decided_in_this_method": false}, "notes_on_the_results": {"notes": ["Electrons, whose edge lies at a point near k = (0.3, 0.02, 1): 42.6 mₑ along a, 57 along c and 180 along b, with a harmonic mean of 64. Their density-of-states mass, that of one band with both spins which would hold as many carriers as all their valleys do, is 16.6 mₑ. At the edge's own wavevector, the next band of its spin lies 4.67 eV higher. Among the states within 0.1 eV of the edge, that vertical distance falls to about 2.79 eV. The other spin's edge lies about 2.77 eV higher.", "Holes, whose edge lies at the zone-boundary point k = (0, 0.5, 0.5): 2.86 mₑ along b, 230 along c and 310 along a, with a harmonic mean of 8.41. Their density-of-states mass, that of one band with both spins which would hold as many carriers as all their valleys do, is 12.4 mₑ. At the edge's own wavevector, the next band of its spin lies 2.95 eV lower. Among the states within 0.1 eV of the edge, that vertical distance falls to about 2.74 eV. The other spin's edge lies about 0.46 eV lower.", "The gap of these bands, 1.02 eV, is well under HSE06's, 2.76, so their edges may be other states than the real ones, or have other shapes.", "The remaining notes are on the crystal's structure and ground state.", "The magnetic order is undecided, since the lowest states are too close to rank with confidence.", "The gap depends on the order: in r²SCAN and on the same k-points, another state, with opposed spins and no net moment, has a gap that is 0.09 eV wider."], "on_the_method": {"known_error": "We have no test on magnets or on bands as narrow as its electrons' and holes', whose masses depend strongly on the functional, and whose real carriers often hop as small polarons."}}, "run_times": {"this_property": ["r²SCAN single point with band energies, 4 runs (7 atoms, 288 k-points, spin-polarised): from 6 s (bands at 181 k-points) to 18 s (bands at 320 k-points) on 16 vCPUs, summing to 49 s.", "r²SCAN single point with band energies (7 atoms, 288 k-points, bands at 2 k-points, spin-polarised): 20 s on 4 vCPUs (Intel Xeon).", "BoltzTraP2, band interpolation and Boltzmann transport (7 atoms, 3 bands, 206 irreducible k-points): 5 s on 4 vCPUs (Intel Xeon).", "Together these used 15 vCPU-minutes."]}}